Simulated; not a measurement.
{"formula": "BaSrCu2Se2F2", "space_group": "P4mm", "property": "point defect", "of": {"defect": "Br on Se's site", "site": ["Se", "1a", 0, 0, 0.501]}, "method": {"name": "HSE06 supercell at one k-point, with the atoms held where r²SCAN left them after a search in PBEsol, and corrected for its size", "program": "VASP 6.6.1, with our DFT code for the band gap and the permittivities, and pydefect 0.10.1 for the correction"}, "notes": ["Only the nearest neighbours are listed, so longer bonds may be left out.", "The remaining notes are on the crystal's structure and ground state.", "r²SCAN puts Cu's and Ag's filled d levels too high, so such a compound's gap is typically 0.6 to 1.1 eV too narrow, and can close."], "caution": "Some of these results are doubtful; see the notes after them.", "values": {"host_band_gap_eV": 2.53, "stable_charges": [1, -1], "transition_levels": [{"charges": "+1/-1", "above_valence_band_eV": 2.16, "below_conduction_band_eV": 0.37}]}, "structure": {"cell": {"a": 4.134, "c": 9.022}, "sites": [["Ba", "1a", 0, 0, 0], ["Sr", "1b", 0.5, 0.5, 0.3323], ["Cu", "2c", 0.5, 0, 0.659], ["Se", "1a", 0, 0, 0.501], ["Se", "1b", 0.5, 0.5, 0.8199], ["F", "2c", 0.5, 0, 0.1803]], "relaxed_in": "r²SCAN", "starting_structure": "a calculated one from the Open Quantum Materials Database"}, "ground_state": {"method": "r²SCAN", "program": "our DFT code", "energy_above_hull_meV_per_atom": 6, "magnetic_order": "none"}, "notes_on_the_results": {"notes": ["Charges from +1 to −1 were calculated, in a supercell of 64 atoms whose images lie 11.7 Å apart. There, at one mean-value k-point, away from Γ, VASP relaxed ten defect structures with PBEsol, and then, with r²SCAN, the best at each charge that the defect held. A relaxation stops, often at its first step in the second functional, once it is predicted to gain under 4 meV more in the first or 8 meV in the second, and that gain is counted. One that runs out of steps may have up to 50 meV left. The size correction (after Kumagai and Oba) uses a static permittivity of 11.9 to 13.1 by axis. Of two sites it is on the one that is lowest at a charge of +1, by 0.03 eV in PBEsol. Its other charges were started only there, and on another site its levels may differ.", "VASP then ran HSE06 on three of the defect's structures and on the perfect cell, with the atoms held. Those are the states that were stable in r²SCAN or might become so, and the hybrid hasn't tested any other charge. The valence-band top is the perfect cell's highest level, moved by r²SCAN's step from its k-point to the true top, and the gap of 2.5 eV is HSE06's by our DFT code.", "As the Fermi level rises through the gap, the defect's charge goes from +1 to −1. (+1/−1) lies 2.16 eV above the valence-band top and 0.37 eV below the conduction-band bottom. It takes more than one electron at once (negative U), and there the charge 0 lies 0.35 eV higher by a hydrogen-like estimate.", "Counting from the valence-band top, the study from r²SCAN's energies, in the same gap, has (+1/−1) at 2.09 eV.", "At a charge of +1, it has 4 Cu at 3.05 Å, 4 Sr at 3.31 Å and 4 F at 3.48 Å, where Se had 4 Cu at 2.51 Å, 4 Sr at 3.30 Å and 4 F at 3.56 Å. At a charge of −1, it has 4 F at 2.96 to 3.01 Å, 4 Cu at 2.98 to 3.29 Å, 4 Sr at 3.01 to 3.06 Å and 1 Ba at 3.50 Å, where Se had 4 Cu at 2.51 Å and 4 Sr at 3.30 Å, and lies 1.0 Å off the site, and 2 Cu atoms have moved 0.9 to 1.0 Å off their sites.", "HSE06 often makes so wide a gap too narrow, by a few tenths of an eV or, in the widest, by over 2 eV, so levels may lie further from one edge or both than is given, and one just inside the true gap may be missed."], "on_the_method": {"known_error": "Twenty donors' levels were 0.13 eV from measured ones on average, but the eight deeper than 0.1 eV were 0.3 off and the worst 1.2."}}, "run_times": {"this_property": ["Our DFT code, r²SCAN single point (8 atoms, 64 k-points): 7 s on 4 vCPUs (Intel Xeon).", "Our DFT code, HSE06 single point (8 atoms, 64 k-points): 15 s on 16 vCPUs (AMD EPYC).", "Our DFT code, r²SCAN single point with band energies (8 atoms, 128 k-points, bands at 4 k-points): 12 s on 4 vCPUs (Intel Xeon).", "Our DFT code, r²SCAN DFPT Γ-point phonons, permittivity and Born charges with their ground state (8 atoms, 100 k-points, further k-points of its own for the field's response): 36 s on 16 vCPUs (AMD EPYC).", "pydefect, finite-size charge corrections, 11 runs: 1 to 4 s each on 4 vCPUs, summing to 24 s.", "Its runs, timed or not, include those on the perfect crystal, and the semilocal search for the defect's structures."]}}